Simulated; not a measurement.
{"formula": "Zr5Ti5Sn6", "space_group": "Amm2", "property": "Mössbauer parameters", "of": {"nucleus": "119Sn"}, "method": {"name": "r²SCAN", "program": "dft", "known_error": "In our tests its isomer shifts missed 27 measured ones by 0.12 mm/s on average, and its splittings were typically a quarter off, and too large for tin(II)."}, "notes": ["The parameters are for atoms at rest. Velocities are for the γ ray of 23.87 keV. The splitting has the sign of eQVzz, for the excited level's tabulated quadrupole moment Q of −132 mb (Stone, IAEA, INDC(NDS)-0833, 2021). A site's number counts its element's sites in the structure's order.", "The isomer shift is against CaSnO₃ or SnO₂, from the density at the nucleus by a straight line that is fitted to the measured shifts of 27 sites. How well it ranks similar crystals hasn't been tested.", "Spin–orbit coupling is left out, which can move the gradients at and beside Sn. In our tests it moved some heavy elements' by next to nothing, and Bi's in Bi₂Se₃ by over half."], "values": {"sites": {"Sn1": {"isomer_shift_mm_per_s": 1.68, "quadrupole_splitting_mm_per_s": -1.17, "Vzz_1e21_V_per_m2": 14.1, "asymmetry": 0.16, "Vzz_axis": "along a"}, "Sn2": {"isomer_shift_mm_per_s": 1.66, "quadrupole_splitting_mm_per_s": -0.88, "Vzz_1e21_V_per_m2": 10.3, "asymmetry": 0.43, "Vzz_axis": "along a"}, "Sn3": {"isomer_shift_mm_per_s": 1.66, "quadrupole_splitting_mm_per_s": -1.02, "Vzz_1e21_V_per_m2": 12.0, "asymmetry": 0.41, "Vzz_axis": "along a"}, "Sn4": {"isomer_shift_mm_per_s": 1.65, "quadrupole_splitting_mm_per_s": -0.91, "Vzz_1e21_V_per_m2": 10.6, "asymmetry": 0.42, "Vzz_axis": "along a"}}, "mean_isomer_shift_mm_per_s": 1.66}, "structure": {"cell": {"a": 5.566, "b": 14.182, "c": 8.366}, "sites": [["Zr", "2a", 0, 0, 0], ["Zr", "4d", 0, 0.1183, 0.3661], ["Zr", "4e", 0.5, 0.1198, 0.1298], ["Ti", "2b", 0.5, 0, 0.5048], ["Ti", "8f", 0.2503, 0.168, 0.7511], ["Sn", "2a", 0, 0, 0.6465], ["Sn", "2b", 0.5, 0, 0.8469], ["Sn", "4d", 0, 0.2013, 0.0485], ["Sn", "4e", 0.5, 0.1956, 0.4518]], "relaxed_in": "r²SCAN", "starting_structure": "a guess, made by putting other elements into another crystal's structure, and relaxing or resizing it with learned potentials"}, "ground_state": {"method": "r²SCAN", "program": "dft", "energy_above_hull_meV_per_atom": 4, "magnetic_order": "none"}, "notes_on_the_results": {"notes": ["By Löwdin's projections, Sn1's valence shell holds 1.35 s and 3.25 p electrons, of which the p orbital along the axis of Vzz holds 1.00 electrons, and the two across it 1.13 each on average; Sn3's valence shell holds 1.33 s and 3.23 p electrons, of which the p orbital along the axis of Vzz holds 0.99 electrons, and the two across it 1.12 each on average; Sn4's valence shell holds 1.34 s and 3.25 p electrons, of which the p orbital along the axis of Vzz holds 1.00 electrons, and the two across it 1.13 each on average. These counts move charge from anions to cations, so they compare only between sites with like neighbours, and to about 0.03 electron. In our tests an imbalance of under 0.2 electron followed the gradient poorly. In a few test crystals an s electron was worth about +3.6 mm/s of shift, and a p electron −0.4."]}, "run_times": {"this_property": ["r²SCAN single point with electric field gradients, 2 runs (16 atoms): 27 s (288 k-points) and 44 s (576 k-points) on 16 vCPUs (AMD EPYC).", "r²SCAN single point (16 atoms, 288 k-points): 34 s on 16 vCPUs (AMD EPYC).", "Together these used 28 vCPU-minutes."]}}